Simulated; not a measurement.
{"formula": "MgBi2", "space_group": "I4/mmm", "property": "plasma frequency and Fermi velocity", "method": {"name": "r²SCAN+rVV10", "program": "The DFT code and BoltzTraP2 26.3.1", "known_error": "In our tests on 28 metals, its plasma frequencies missed the measured ones by 13% in the median and were mostly too high, most of all in the magnets Fe and FeSn, at 1.7 and 2.6 times the measured."}, "notes": ["BoltzTraP2 interpolated the bands from 210 irreducible k-points. The sums over the Fermi surface are at 300 K, without spin–orbit coupling. The plasma frequency is Drude's, unscreened. All electrons are taken to have one mean free path λ, which isn't calculated. Correlations that make electrons heavier are left out."], "caution": "The crystal's structure or ground state is in some doubt; see the notes after the results.", "values": {"plasma_frequency_eV": 7.31, "rms_fermi_velocity_1e5_m_per_s": 11.9, "resistivity_times_mean_free_path_1e-16_ohm_m2": 11.4, "lowest_plasma_frequency_eV": 4.34, "highest_plasma_frequency_eV": 8.41, "resistivity_times_mean_free_path_along_best_axis_1e-16_ohm_m2": 8.75, "resistivity_times_mean_free_path_along_worst_axis_1e-16_ohm_m2": 29.0}, "structure": {"cell": {"a": 3.782, "c": 11.992}, "sites": [["Mg", "2a", 0, 0, 0], ["Bi", "4e", 0, 0, 0.3666]], "relaxed_in": "r²SCAN+rVV10", "starting_structure": "a calculated one from the Alexandria database"}, "ground_state": {"method": "r²SCAN+rVV10", "program": "dft", "energy_above_hull_meV_per_atom": 142, "magnetic_order": "none"}, "notes_on_the_results": {"notes": ["The plasma frequency is 8.41 eV in the ab plane and 4.34 along c, with a root mean square of 7.31. On their own k-mesh, these sums have 0.41 states per eV and atom at the Fermi level.", "The resistivity times λ is 8.75 × 10⁻¹⁶ Ω m² in the ab plane and 29.0 along c, with a harmonic mean of 11.4.", "The remaining notes are on the crystal's structure and ground state.", "Another structure of this formula, one from the Materials Project in space group C2/m, lies 31 meV per atom below the crystal."]}, "run_times": {"this_property": ["r²SCAN+rVV10 single point with band energies, 3 runs (3 atoms, 512 k-points): from 7 s (bands at 89 k-points) to 16 s (bands at 320 k-points) on 4 vCPUs (Intel Xeon), summing to 33 s.", "BoltzTraP2, band interpolation and Boltzmann transport, 2 runs (3 atoms, 5 bands): 9 s (210 irreducible k-points) and 10 s (89 irreducible k-points) on 4 vCPUs (AMD EPYC).", "Together these used 3.5 vCPU-minutes."]}}